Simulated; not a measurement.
{"formula": "Li4HoTm3S8", "space_group": "R-3m", "property": "band gap", "method": {"name": "HSE06, without phonons or spin–orbit coupling", "program": "our DFT code", "known_error": "In our tests on six semiconductors with 4f electrons in the core, HSE06's gap was narrower than the measured one, mostly an edge of absorption, by 0.35 eV on average and by up to 0.6."}, "notes": ["Whether the gap is direct is left open, since the calculated cell is nearly 4 copies of a smaller one, whose bands it folds together.", "Real 4f levels can lie within the gap, and absorb light below it.", "The remaining notes are on the crystal's structure and ground state.", "Ho and Tm are calculated as trivalent, with their 4f electrons held in the core, so those moments and levels are left out. Their PAW files are pslibrary's, regenerated with an added f projector that was set by agreement with VASP.", "Tm's empty 4f level may really lie below the conduction band, and narrow the gap."], "values": {"band_gap_eV": 2.94, "gap_type": null, "least_direct_gap_eV": null}, "structure": {"cell": {"a": 7.71, "c": 18.456}, "sites": [["Li", "3a", 0, 0, 0], ["Li", "9e", 0.5, 0, 0], ["Ho", "3b", 0, 0, 0.5], ["Tm", "9d", 0.5, 0, 0.5], ["S", "6c", 0, 0, 0.2488], ["S", "18h", 0.1656, 0.8344, 0.0842]], "relaxed_in": "r²SCAN", "starting_structure": "a calculated one from the Alexandria database"}, "ground_state": {"method": "r²SCAN", "program": "our DFT code", "energy_above_hull_meV_per_atom": 0, "band_gap_eV": 2.42, "magnetic_order_without_4f_moments": "none"}, "run_times": {"this_property": ["Our DFT code, HSE06 single point with band energies (16 atoms, 3×3×3 k-mesh, bands at 3 k-points): 1.9 min on 16 vCPUs (Intel Xeon)."]}}